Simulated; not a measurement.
{"formula": "Li3TaO4", "space_group": "P2/c", "property": "phonon spectrum", "method": {"name": "harmonic phonons by finite displacements in r²SCAN", "program": "The DFT code for the forces and phonopy 4.13 for the interpolation, with our own scripts for the force constants and sums", "known_error": "In our tests of r²SCAN on insulators without moments, the highest optical frequency at Γ, without any longitudinal shift, was typically 1.3% from the measured one (91 crystals) and the entropy at 298 K 1.2% (62), with nine in ten within about 6 and 4%, but one soft polar mode was 30% too low."}, "notes": ["The force constants are from frozen waves at 8 distinct wavevectors, on a superlattice that is at least 11 Å across.", "The LO–TO splitting is from Born charges and ε∞ found by perturbation theory with r²SCAN.", "The optical frequencies at Γ are without the shift of the longitudinal modes.", "The sums over the modes are given whether or not the crystal survives to each temperature, and leave out anharmonicity and thermal expansion.", "An instability between the calculated wavevectors could be missed, as could a weak one to a uniform strain.", "The Debye temperature is that of a Debye spectrum with the same mean frequency, and can lie far from the usual one, which rests on the sound waves.", "The dispersion's lines are in the reciprocal axes of the conventional cell, and run from Γ up to the wave that doubles the primitive cell. A point with * is interpolated, which is least sure for the lowest branches, and can make a real mode imaginary. At ζ = 0 the longitudinal modes have their shift for that direction. Only the lowest and the highest modes are listed, and … stands for the rest.", "Wavevectors q are in the reciprocal axes of the conventional cell.", "The values leave out spin–orbit coupling.", "The remaining notes are on the crystal's structure and ground state.", "In a wide-gap oxide of Ti, V, Nb, Ta, Mo or W, the gap in r²SCAN is typically 0 to 15% below the measured edge of absorption, by our tests."], "values": {"has_imaginary_modes": false, "highest_frequency_cm-1": 830, "optical_frequencies_at_gamma_cm-1": [83, 83, 91, 94, 97, 104, 108, 109, 111, 143, 149, 152, 176, 178, 181, 186, 191, 205, 205, 211, 216, 216, 220, 223, 224, 229, 235, 236, 240, 240, 243, 246, 249, 253, 257, 258, 261, 263, 264, 265, 267, 269, 270, 275, 280, 282, 282, 282, 286, 290, 293, 293, 294, 295, 298, 308, 308, 309, 309, 314, 314, 321, 324, 326, 329, 331, 333, 335, 346, 350, 351, 354, 355, 357, 361, 369, 370, 377, 379, 382, 382, 383, 387, 389, 393, 397, 398, 407, 408, 412, 416, 416, 425, 429, 431, 444, 448, 448, 451, 454, 455, 458, 460, 469, 475, 481, 491, 497, 504, 511, 512, 520, 520, 527, 533, 537, 539, 539, 572, 576, 595, 604, 612, 619, 635, 653, 654, 680, 686, 692, 698, 702, 703, 726, 726, 781, 786, 790, 798, 805, 808], "highest_longitudinal_frequency_at_gamma_cm-1": 830, "frequencies_at_zone_boundary_cm-1": {"q = (0, 0, 1/2)": [51, 51, 51, 51, 66, 66, 99, 99, 103, 103, 114, 114, 142, 142, 166, 166, 184, 184, 188, 188, 204, 204, 214, 214, 219, 219, 228, 228, 232, 232, 244, 244, 245, 245, 250, 250, 254, 254, 258, 258, 263, 263, 266, 266, 271, 271, 272, 272, 281, 281, 289, 289, 292, 292, 295, 295, 300, 300, 307, 307, 310, 310, 321, 321, 323, 323, 328, 328, 335, 335, 340, 340, 356, 356, 357, 357, 362, 362, 369, 369, 375, 375, 381, 381, 386, 386, 395, 395, 398, 398, 408, 408, 412, 412, 427, 427, 433, 433, 444, 444, 453, 453, 456, 456, 464, 464, 479, 479, 498, 498, 503, 503, 513, 513, 518, 518, 530, 530, 544, 544, 573, 573, 594, 594, 628, 628, 630, 630, 673, 673, 688, 688, 700, 700, 708, 708, 743, 743, 783, 783, 794, 794, 807, 807], "q = (0, 1/2, 0)": [62, 62, 75, 76, 86, 95, 99, 101, 108, 109, 117, 122, 142, 146, 166, 172, 180, 183, 187, 188, 212, 215, 223, 225, 228, 231, 234, 235, 239, 242, 243, 244, 252, 254, 255, 255, 257, 258, 260, 260, 267, 268, 269, 269, 273, 277, 279, 283, 286, 288, 289, 289, 294, 298, 300, 301, 302, 302, 304, 314, 316, 316, 320, 325, 327, 335, 336, 337, 346, 347, 349, 349, 354, 356, 359, 363, 368, 370, 371, 375, 379, 379, 380, 387, 387, 390, 395, 399, 401, 402, 403, 416, 417, 422, 427, 427, 430, 433, 442, 443, 443, 446, 449, 449, 450, 463, 465, 475, 479, 480, 486, 490, 492, 502, 509, 521, 524, 528, 533, 543, 566, 575, 596, 601, 603, 608, 616, 627, 643, 652, 652, 673, 689, 691, 727, 751, 769, 776, 783, 788, 792, 803, 815, 824], "q = (1/2, 0, 0)": [63, 66, 73, 76, 81, 83, 89, 97, 102, 104, 117, 119, 139, 161, 170, 175, 176, 185, 189, 190, 197, 211, 215, 226, 226, 230, 230, 236, 240, 242, 243, 246, 246, 248, 252, 252, 259, 259, 263, 263, 266, 267, 267, 267, 274, 275, 281, 282, 282, 289, 290, 291, 293, 293, 301, 303, 308, 311, 313, 314, 320, 322, 325, 327, 329, 330, 336, 339, 340, 341, 348, 354, 357, 358, 361, 364, 369, 370, 372, 376, 377, 384, 385, 388, 388, 392, 392, 394, 397, 406, 408, 410, 418, 421, 423, 425, 427, 429, 429, 442, 444, 444, 450, 455, 458, 460, 467, 478, 480, 481, 485, 490, 495, 495, 506, 526, 528, 530, 537, 540, 551, 583, 588, 599, 606, 614, 622, 634, 653, 668, 678, 681, 684, 685, 688, 712, 767, 770, 785, 785, 809, 811, 815, 822], "q = (1/2, 0, 1/2)": [67, 67, 73, 73, 84, 84, 88, 88, 110, 110, 112, 112, 149, 149, 176, 176, 179, 179, 188, 188, 208, 208, 215, 215, 232, 232, 237, 237, 242, 242, 243, 243, 247, 247, 255, 255, 258, 258, 263, 263, 266, 266, 271, 271, 274, 274, 280, 280, 285, 285, 288, 288, 294, 294, 298, 298, 304, 304, 314, 314, 320, 320, 328, 328, 332, 332, 335, 335, 346, 346, 350, 350, 360, 360, 363, 363, 373, 373, 376, 376, 378, 378, 382, 382, 390, 390, 393, 393, 399, 399, 406, 406, 419, 419, 420, 420, 435, 435, 442, 442, 448, 448, 448, 448, 459, 459, 467, 467, 483, 483, 491, 491, 494, 494, 511, 511, 528, 528, 538, 538, 578, 578, 595, 595, 602, 602, 627, 627, 662, 662, 682, 682, 687, 687, 696, 696, 768, 768, 785, 785, 810, 810, 818, 818], "q = (0, 1/2, 1/2)": [67, 67, 73, 73, 81, 81, 104, 104, 110, 110, 119, 119, 146, 146, 168, 168, 183, 183, 188, 188, 215, 215, 224, 224, 229, 229, 234, 234, 239, 239, 248, 248, 249, 249, 253, 253, 254, 254, 263, 263, 266, 266, 275, 275, 276, 276, 278, 278, 287, 287, 292, 292, 297, 297, 298, 298, 302, 302, 304, 304, 318, 318, 325, 325, 329, 329, 337, 337, 346, 346, 350, 350, 354, 354, 363, 363, 365, 365, 371, 371, 375, 375, 383, 383, 392, 392, 394, 394, 408, 408, 411, 411, 415, 415, 429, 429, 435, 435, 437, 437, 440, 440, 450, 450, 462, 462, 471, 471, 477, 477, 490, 490, 495, 495, 518, 518, 525, 525, 535, 535, 587, 587, 593, 593, 598, 598, 624, 624, 644, 644, 664, 664, 691, 691, 737, 737, 774, 774, 785, 785, 798, 798, 820, 820], "q = (1/2, 1/2, 0)": [82, 88, 90, 98, 102, 104, 104, 105, 111, 116, 117, 121, 159, 162, 168, 173, 176, 178, 192, 193, 196, 208, 210, 211, 217, 218, 226, 236, 237, 240, 244, 245, 248, 254, 256, 257, 259, 263, 264, 266, 272, 272, 274, 276, 284, 285, 290, 291, 296, 296, 300, 302, 303, 304, 305, 307, 310, 313, 317, 318, 322, 325, 326, 329, 333, 337, 340, 344, 347, 352, 353, 357, 358, 358, 361, 361, 363, 366, 369, 370, 370, 380, 381, 383, 384, 389, 390, 395, 400, 400, 407, 409, 409, 414, 416, 420, 425, 428, 428, 436, 439, 444, 444, 447, 451, 459, 464, 474, 478, 486, 488, 488, 489, 493, 495, 496, 532, 533, 533, 555, 560, 573, 586, 589, 605, 615, 619, 628, 633, 639, 655, 658, 674, 704, 723, 763, 776, 778, 783, 786, 796, 797, 800, 805], "q = (1/2, 1/2, 1/2)": [83, 83, 96, 96, 100, 100, 112, 112, 114, 114, 115, 115, 160, 160, 172, 172, 181, 181, 188, 188, 201, 201, 215, 215, 218, 218, 224, 224, 240, 240, 246, 246, 254, 254, 257, 257, 260, 260, 267, 267, 272, 272, 279, 279, 286, 286, 288, 288, 293, 293, 295, 295, 303, 303, 307, 307, 310, 310, 319, 319, 325, 325, 328, 328, 334, 334, 343, 343, 346, 346, 357, 357, 360, 360, 361, 361, 363, 363, 370, 370, 376, 376, 379, 379, 388, 388, 393, 393, 398, 398, 404, 404, 415, 415, 423, 423, 430, 430, 435, 435, 441, 441, 443, 443, 455, 455, 462, 462, 483, 483, 489, 489, 492, 492, 494, 494, 535, 535, 540, 540, 566, 566, 591, 591, 608, 608, 620, 620, 646, 646, 649, 649, 688, 688, 743, 743, 778, 778, 789, 789, 792, 792, 804, 804]}, "dispersion_cm-1": {"(ζ, 0, 0)": {"ζ = 0": [0, 0, 0, 83, 83, 91, 94, 97, 105, 108, 109, 111, 143, 149, 152, 176, 178, "…", 786, 798, 805, 808, 829], "ζ = 1/4*": [34, 49, 71, 75, 80, 81, 94, 94, 102, 108, 109, 116, 142, 154, 162, "…", 786, 803, 809, 811, 827], "ζ = 1/2": [63, 66, 73, 76, 81, 83, 89, 97, 102, 104, 117, 119, 139, 161, 170, "…", 785, 809, 811, 815, 822]}, "(0, ζ, 0)": {"ζ = 0": [0, 0, 0, 83, 83, 91, 94, 97, 104, 108, 109, 111, 143, 151, 152, 176, 178, "…", 790, 796, 798, 808, 827], "ζ = 1/4*": [31, 53, 71, 77, 81, 82, 97, 97, 106, 108, 111, 120, 144, 150, 158, "…", 790, 795, 799, 812, 826], "ζ = 1/2": [62, 62, 75, 76, 86, 95, 99, 101, 108, 109, 117, 122, 142, 146, 166, "…", 788, 792, 803, 815, 824]}, "(0, 0, ζ)": {"ζ = 0": [0, 0, 0, 83, 84, 91, 94, 97, 105, 108, 109, 111, 143, 149, 152, 177, 178, "…", 786, 790, 798, 805, 808], "ζ = 1/4*": [26, 27, 34, 71, 72, 89, 98, 99, 101, 104, 112, 114, 142, 144, 159, "…", 785, 792, 796, 805, 808], "ζ = 1/2": [51, 51, 51, 51, 66, 66, 99, 99, 103, 103, 114, 114, 142, 142, 166, 166, 184, 184, 188, 188, 204, 204, 214, 214, 219, 219, 228, 228, 232, 232, "…", 708, 708, 743, 743, 783, 783, 794, 794, 807, 807]}}, "density_of_states": {"bin_width_cm-1": 50, "percent_of_modes": [0, 4, 4, 5, 9, 14, 12, 12, 10, 7, 5, 3, 4, 3, 1, 3, 2]}, "mean_frequency_cm-1": 378, "mean_frequency_by_element_cm-1": {"Li": 349, "Ta": 179, "O": 449}, "debye_temperature_of_the_mean_frequency_K": 725, "widest_gap_cm-1": 14, "branch_groups": [{"branches": 12, "range_cm-1": [0, 123], "kinetic_energy_percent": {"Ta": 81, "O": 14}}, {"branches": 132, "range_cm-1": [137, 830], "kinetic_energy_percent": {"O": 53, "Li": 40}}], "zero_point_energy_meV_per_atom": 70.3, "vibrational_free_energy_meV_per_atom": {"50 K": 70, "100 K": 69, "200 K": 62, "298 K": 48, "600 K": -30, "1000 K": -189}, "vibrational_entropy_J_per_K_mol_atoms": {"50 K": 0.8, "100 K": 3.2, "200 K": 10.3, "298 K": 16.9, "600 K": 31.8, "1000 K": 43.9}, "isochoric_heat_capacity_J_per_K_mol_atoms": {"50 K": 1.7, "100 K": 6.2, "200 K": 14.4, "298 K": 18.7, "600 K": 23.0, "1000 K": 24.2}, "isochoric_specific_heat_at_298_K_J_per_g_K": 0.564, "mean_on_site_force_constant_N_per_m": {"Li": 55, "Ta": 603, "O": 223}, "rms_displacement_along_one_axis_at_298_K_Å": {"Li": 0.121, "Ta": 0.063, "O": 0.078}, "rms_displacement_along_one_axis_at_0_K_Å": {"Li": 0.088, "Ta": 0.028, "O": 0.054}, "rms_displacement_by_axis_at_298_K_Å": {"Li": {"a": 0.122, "b": 0.121, "c": 0.12}, "Ta": {"a": 0.062, "b": 0.063, "c": 0.063}, "O": {"a": 0.079, "b": 0.079, "c": 0.078}}}, "structure": {"cell": {"a": 6.007, "b": 5.983, "c": 12.771, "beta": 103.52}, "sites": [["Li", "2e", 0, 0.109, 0.25], ["Li", "2e", 0, 0.6668, 0.25], ["Li", "2f", 0.5, 0.6199, 0.25], ["Li", "4g", 0.1249, 0.1253, 0.5828], ["Li", "4g", 0.1739, 0.3767, 0.0915], ["Li", "4g", 0.3248, 0.125, 0.9245], ["Ta", "2f", 0.5, 0.0903, 0.25], ["Ta", "4g", 0.3008, 0.3773, 0.4164], ["O", "4g", 0.0928, 0.386, 0.9119], ["O", "4g", 0.0964, 0.1393, 0.4207], ["O", "4g", 0.2595, 0.1136, 0.7451], ["O", "4g", 0.2711, 0.3612, 0.2583], ["O", "4g", 0.4291, 0.3878, 0.5746], ["O", "4g", 0.4352, 0.1413, 0.0919]], "relaxed_in": "r²SCAN", "starting_structure": "a calculated one from the Materials Project"}, "ground_state": {"method": "r²SCAN", "program": "dft", "energy_above_hull_meV_per_atom": 0, "magnetic_order": "none"}, "notes_on_the_results": {"notes": ["The zone's boundary is listed only where a wave doubles the cell. The softest mode there has 72% of its kinetic energy on Ta and 21% on O."]}, "run_times": {"this_property": ["r²SCAN single point, 331 runs: from 12 s (48 atoms, 32 k-points) to 53 s (96 atoms, 16 k-points) on 16 vCPUs (AMD EPYC), summing to 2.8 h.", "r²SCAN DFPT permittivity and Born charges with their ground state (48 atoms, 24 k-points, further k-points of its own for the field's response): 25 s on 16 vCPUs (AMD EPYC).", "phonopy, phonon spectrum and thermal properties from given force constants (48 atoms): 19 s on 4 vCPUs (AMD EPYC).", "phonopy, phonon density of states from given force constants (48 atoms): 7 s on 4 vCPUs (AMD EPYC).", "phonopy, phonon dispersion from given force constants (48 atoms): 3 s on 4 vCPUs (AMD EPYC).", "Together these used 46 vCPU-hours."]}}